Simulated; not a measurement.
{"formula": "CoSc7I12", "space_group": "R-3", "property": "surface energy and band edges", "of": {"face": "(4 -3 -1 1)", "terminations": ["2 I (out of CoI12), with 3 Sc at 1.99 Å, CoI7 (out of CoI12) at 3.40 Å and 3 Sc at 4.81 Å beneath it as cut", "5 I (out of CoI12), with Sc at 1.69 Å, 3 Sc at 1.96 Å, CoI10 (out of CoI12) at 3.36 Å and 3 Sc at 4.77 Å beneath it as cut"]}, "method": {"name": "r²SCAN+rVV10 on a slab", "program": "dft"}, "notes": ["The cut isn't flat, but goes round some atoms.", "The cut breaks 8.3 Sc–I (3.01 to 3.35 Å) bonds per nm², for the two new faces together.", "The slab's two sides differ, so its energy and stress are their means, and any pair of numbers is in the order of the terminations.", "The slab is bare and stoichiometric. A learned potential (PET-OMat) chose its cut.", "The values leave out spin–orbit coupling."], "caution": "Some of these results are doubtful; see the notes after them.", "structure": {"cell": {"a": 14.811, "c": 10.218}, "sites": [["Co", "3a", 0, 0, 0], ["Sc", "3b", 0, 0, 0.5], ["Sc", "18f", 0.0426, 0.1513, 0.8673], ["I", "18f", 0.0216, 0.5877, 0.6611], ["I", "18f", 0.0513, 0.1779, 0.3359]], "relaxed_in": "r²SCAN+rVV10", "starting_structure": "a calculated one from the Materials Project", "slab": {"atoms": 120, "thickness_A": 20.2, "surface_cell": {"a": 10.93, "b": 17.99, "gamma": 78.2}}}, "values": {"mean_surface_energy_J_per_m2": null, "ionisation_energy_eV": null, "electron_affinity_eV": null}, "ground_state": {"method": "r²SCAN+rVV10", "program": "dft", "energy_above_hull_meV_per_atom": 0, "magnetic_order": "none"}, "notes_on_the_results": {"notes": ["As cut, the slab seems to have an electric field inside, from a polar cut or from charge that passes between its sides, and it wasn't relaxed. Another termination of this face needn't have one. Such a field tilts a slab's levels, and makes its energy depend on its thickness. So its figures are unreliable, and none is given as a value.", "The remaining notes are on the crystal's structure and ground state.", "The ground state's band edges weren't searched for again with spin–orbit coupling, so its gap with that may be too wide.", "In r²SCAN+rVV10, a gap as narrow as this crystal's is often half the real one, or less."], "on_the_method": {"known_error": "None applies, since it gives no value."}}, "run_times": {"this_property": ["The learned potential PET-OMat, first guess at the structure, which DFT may not use (20 atoms): 8 s on 4 vCPUs (Intel Xeon).", "The learned potential PET-OMat, screening and relaxations of candidate slabs, 4 runs (at most 128 atoms): from 88 s (1 face) to 6.3 min (15 faces) on 16 vCPUs, summing to 11 min.", "r²SCAN+rVV10 relaxation in a fixed cell, 4 runs (cell with vacuum): from 52 s (40 atoms, 9 k-points, 4 steps) to 2.9 min (100 atoms, 6 k-points, 5 steps) on 16 vCPUs, summing to 7.1 min.", "r²SCAN+rVV10 single point, 16 runs: from 19 s (40 atoms, 4 k-points, cell with vacuum) to 7.2 min (120 atoms, 6 k-points, cell with vacuum) on 16 vCPUs, summing to 35 min.", "r²SCAN+rVV10 single point, 4 runs (120 atoms, 20 k-points, cell with vacuum): 9.8 to 20 min each on 32 vCPUs (Intel Xeon), summing to 56 min.", "r²SCAN+rVV10 single point with band energies, 2 runs (bands at 14 k-points, cell with vacuum): 2.0 min (60 atoms, 12 k-points) and 5.0 min (100 atoms, 6 k-points) on 16 vCPUs.", "r²SCAN+rVV10 single point with band energies, 2 runs (20 atoms, bands at 1 k-point): 16 s (3×3×3 k-mesh) and 19 s (28 k-points) on 4 vCPUs (AMD EPYC).", "HSE06 single point with band energies (20 atoms, 3×3×3 k-mesh, bands at 4 k-points): 53 s on 32 vCPUs (Intel Xeon).", "HSE06 single point (20 atoms, 3×3×3 k-mesh): 29 s on 32 vCPUs (AMD EPYC).", "HSE06 single point, 2 runs (4 k-points, cell with vacuum): 1.8 min (40 atoms) and 8.1 min (60 atoms) on 16 vCPUs (AMD EPYC).", "Together these used 49 vCPU-hours.", "These runs were for 6 cuts of its faces together."]}}